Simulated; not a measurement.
{"series": "Displacing an atom X, bonded to 4 A, in crystals AX of the zinc blende structure, with the kick's direction fixed (random direction 4, along [1 0.08 0.09], 55° from pointing at a bonded neighbour)", "what_changes": "the crystal", "about": "These values are gathered from the members' own records, and the series may have further members that aren't given here. A pair of members is compared in the methods that have both. The methods disagree on it if two put it in opposite orders, each by more than any stated margin, and it's otherwise too close to tell if one is within that margin. Signs are counted likewise. A percentage is null where the mean size is within the margin. Agreement between methods doesn't show that they're right.", "quantities": [{"quantity": "the threshold displacement energy for any lasting damage, in eV", "methods_and_checks": ["Molecular dynamics in r²SCAN, in VASP, from rest, in cells of about 140 to 200 atoms. The damage may be among any of the crystal's elements, and not only the struck one. In tetrahedral semiconductors this method passed its check against measurements. It sets r²SCAN's least threshold for a vacancy and an interstitial, over 10 to 16 directions, against one study's least threshold for each atom, as measured by irradiation with electrons: Si in Si, 10.4 against 12.9 eV (−19%, Loferski and Rappaport, Phys. Rev. 111, 432 (1958)); Ge in Ge, 9.52 against 14.5 eV (−34%, Loferski and Rappaport, Phys. Rev. 111, 432 (1958)); C in diamond, 31.1 against 35 eV (−11%, Phys. Rev. B 14, 3690 (1976)); C in SiC (3C), 18 against 21 eV (−14%, Limoge, C. R. Physique 9, 370 (2008)); As in GaAs, 10.4 against 10 eV (+4%, Barry et al., IEEE Trans. Nucl. Sci. 37, 1726 (1990)); P in InP, 10.4 against 8 eV (+30%, Massarani and Bourgoin, Phys. Rev. B 34, 2470 (1986)); Ga in GaN, 23.7 against 19 eV (+25%, IEEE Trans. Nucl. Sci. (2002)). The median error is 19%, against a pass mark of 25%. Of the 13 pairs whose measured values differ by a factor of 1.5 or more, 11 are in the right order, against a mark of 80%, and the error in their log ratios is 32% of those ratios' size, against a mark of 50%. Our rule for an empty site was changed after InP's first results had been seen. That is 7 of the 14 atoms that were planned, and the rest were left out for their cost and their little use in chips. Indium in InP wasn't among them, as its two measurements disagree (3 to 4 eV, and 6.7), but our 10.4 eV is at least 55% over both, and with 6.7 the pairs' order would just miss its mark. Our damage may be among any element and has to last only a picosecond or less, whereas a measurement is put down to one element, and sees only defects that last far longer."], "members": [{"member": "As in AlAs", "r²SCAN": 13.7}, {"member": "As in GaAs", "r²SCAN": 13.7}, {"member": "C in SiC", "r²SCAN": 21.6}, {"member": "Ge in SiGe", "note": "This ordered crystal stands in for the alloy in chips, which is random.", "r²SCAN": 19.7}, {"member": "N in BN", "r²SCAN": 28.4}, {"member": "P in GaP", "r²SCAN": 15.0}, {"member": "P in InP", "r²SCAN": 19.7}, {"member": "Sb in AlSb", "r²SCAN": 13.7}, {"member": "Sb in GaSb", "note": "In this direction the damage was watched three times as long as in others, since that of one kick had healed, or seemed to change, after the usual time. At 15.7 eV a site of Ga is filled only by an atom of Sb that is 0.57 bonds from it, and could also be called empty, so the threshold for a vacancy may rest on our rule for an empty site.", "r²SCAN": 12.5}]}, {"quantity": "the threshold displacement energy for a vacancy and an interstitial, in eV", "methods_and_checks": ["Molecular dynamics in r²SCAN, in VASP, from rest, in cells of about 140 to 200 atoms. The damage may be among any of the crystal's elements, and not only the struck one. In tetrahedral semiconductors this method passed its check against measurements. It sets r²SCAN's least threshold for a vacancy and an interstitial, over 10 to 16 directions, against one study's least threshold for each atom, as measured by irradiation with electrons: Si in Si, 10.4 against 12.9 eV (−19%, Loferski and Rappaport, Phys. Rev. 111, 432 (1958)); Ge in Ge, 9.52 against 14.5 eV (−34%, Loferski and Rappaport, Phys. Rev. 111, 432 (1958)); C in diamond, 31.1 against 35 eV (−11%, Phys. Rev. B 14, 3690 (1976)); C in SiC (3C), 18 against 21 eV (−14%, Limoge, C. R. Physique 9, 370 (2008)); As in GaAs, 10.4 against 10 eV (+4%, Barry et al., IEEE Trans. Nucl. Sci. 37, 1726 (1990)); P in InP, 10.4 against 8 eV (+30%, Massarani and Bourgoin, Phys. Rev. B 34, 2470 (1986)); Ga in GaN, 23.7 against 19 eV (+25%, IEEE Trans. Nucl. Sci. (2002)). The median error is 19%, against a pass mark of 25%. Of the 13 pairs whose measured values differ by a factor of 1.5 or more, 11 are in the right order, against a mark of 80%, and the error in their log ratios is 32% of those ratios' size, against a mark of 50%. Our rule for an empty site was changed after InP's first results had been seen. That is 7 of the 14 atoms that were planned, and the rest were left out for their cost and their little use in chips. Indium in InP wasn't among them, as its two measurements disagree (3 to 4 eV, and 6.7), but our 10.4 eV is at least 55% over both, and with 6.7 the pairs' order would just miss its mark. Our damage may be among any element and has to last only a picosecond or less, whereas a measurement is put down to one element, and sees only defects that last far longer."], "members": [{"member": "As in AlAs", "r²SCAN": 13.7}, {"member": "As in GaAs", "r²SCAN": 13.7}, {"member": "C in SiC", "r²SCAN": 21.6}, {"member": "Ge in SiGe", "note": "This ordered crystal stands in for the alloy in chips, which is random.", "r²SCAN": 19.7}, {"member": "N in BN", "r²SCAN": 28.4}, {"member": "P in GaP", "r²SCAN": 15.0}, {"member": "P in InP", "r²SCAN": 19.7}, {"member": "Sb in AlSb", "r²SCAN": 13.7}, {"member": "Sb in GaSb", "note": "In this direction the damage was watched three times as long as in others, since that of one kick had healed, or seemed to change, after the usual time. At 15.7 eV a site of Ga is filled only by an atom of Sb that is 0.57 bonds from it, and could also be called empty, so the threshold for a vacancy may rest on our rule for an empty site.", "r²SCAN": 16.4}]}, {"quantity": "the energy stored in the relaxed damage that the weakest damaging kick leaves, in eV", "methods_and_checks": ["Single points in VASP, without spin, on the damage that r²SCAN's molecular dynamics left, relaxed in r²SCAN. The members' damage may be of different kinds. These energies haven't been checked against measurements."], "members": [{"member": "As in AlAs", "r²SCAN": 7.83, "PBEsol": 6.72, "RPBE": 7.19, "HSE06": 7.72}, {"member": "As in GaAs", "r²SCAN": 7.17, "PBEsol": 6.12, "RPBE": 6.12, "HSE06": 7.29}, {"member": "C in SiC", "r²SCAN": 11.7, "PBEsol": 10.7, "RPBE": 10.98, "HSE06": 11.74}, {"member": "Ge in SiGe", "note": "This ordered crystal stands in for the alloy in chips, which is random.", "r²SCAN": 6.86, "PBEsol": 5.36, "RPBE": 5.5, "HSE06": 7.12}, {"member": "N in BN", "r²SCAN": 15.45, "PBEsol": 14.84, "RPBE": 15.26, "HSE06": 15.38}, {"member": "P in GaP", "r²SCAN": 7.65, "PBEsol": 6.71, "RPBE": 7.14, "HSE06": 7.58}, {"member": "P in InP", "r²SCAN": 5.86, "PBEsol": 5.14, "RPBE": 5.14, "HSE06": 6.01}, {"member": "Sb in AlSb", "r²SCAN": 7.29, "PBEsol": 6.15, "RPBE": 6.66, "HSE06": 7.18}, {"member": "Sb in GaSb", "note": "In this direction the damage was watched three times as long as in others, since that of one kick had healed, or seemed to change, after the usual time. At 15.7 eV a site of Ga is filled only by an atom of Sb that is 0.57 bonds from it, and could also be called empty, so the threshold for a vacancy may rest on our rule for an empty site.", "r²SCAN": 1.4, "PBEsol": 1.22, "RPBE": 1.25, "HSE06": 1.55}], "agreement": {"margin": 0.2, "all methods": {"on_each_member's_sign": {"agree": 9, "disagree": 0}, "on_each_pair's_order": {"agree": 32, "disagree": 0, "too_close_to_tell": 4}}, "PBEsol against r²SCAN": {"on_each_member's_sign": {"agree": 9, "disagree": 0}, "on_each_pair's_order": {"agree": 34, "disagree": 0, "too_close_to_tell": 2}, "mean_difference": -0.917, "mean_absolute_difference_as_percent_of_the_mean_size": 11.6, "mean_absolute_difference_in_changes_between_members_as_percent_of_their_mean_size": 10.2}, "RPBE against r²SCAN": {"on_each_member's_sign": {"agree": 9, "disagree": 0}, "on_each_pair's_order": {"agree": 34, "disagree": 0, "too_close_to_tell": 2}, "mean_difference": -0.663, "mean_absolute_difference_as_percent_of_the_mean_size": 8.4, "mean_absolute_difference_in_changes_between_members_as_percent_of_their_mean_size": 10.4}, "HSE06 against r²SCAN": {"on_each_member's_sign": {"agree": 9, "disagree": 0}, "on_each_pair's_order": {"agree": 32, "disagree": 0, "too_close_to_tell": 4}, "mean_difference": 0.04, "mean_absolute_difference_as_percent_of_the_mean_size": 1.5, "mean_absolute_difference_in_changes_between_members_as_percent_of_their_mean_size": 3.8}}}]}